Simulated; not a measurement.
{"formula": "SrRhAl2", "space_group": "Cmcm", "property": "Bader charges", "method": {"name": "r²SCAN, with Bader's analysis of the density", "program": "our DFT code", "known_error": "In our tests on over 100 crystals, our DFT code's and VASP's mean charges of an element differed by 0.01 e in the median, and by about 0.3 e at most, in perchlorates, where our DFT code's match a calculation with all the electrons."}, "notes": ["A Bader charge is not an oxidation state: in a salt it's usually smaller, and in an alloy it also counts how the atoms share the space.", "Our own script averages the atoms' charges, and gives any maximum of the density on a bond between two like atoms of a non-metal or metalloid to those atoms.", "Electrons between the atoms, as in an electride, count as an atom's unless the density has a maximum there."], "values": {"mean_charges_e": {"Sr": 1.33, "Rh": -3.52, "Al": 1.09}, "mean_basin_volumes_Å3": {"Sr": 20.6, "Rh": 36.6, "Al": 15.6}}, "structure": {"cell": {"a": 4.225, "b": 11.455, "c": 7.299}, "sites": [["Sr", "4c", 0, 0.0471, 0.25], ["Rh", "4c", 0, 0.782, 0.25], ["Al", "8f", 0, 0.3142, 0.0625]], "relaxed_in": "r²SCAN", "starting_structure": "a calculated one from the Alexandria database"}, "ground_state": {"method": "r²SCAN", "program": "our DFT code", "energy_above_hull_meV_per_atom": 31, "magnetic_order": "none"}, "run_times": {"this_property": ["Our DFT code, r²SCAN single point with Bader charges (8 atoms, 540 k-points): 22 s on 4 vCPUs (AMD EPYC)."]}}